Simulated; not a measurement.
{"formula": "Sr2In3Sn", "space_group": "Cm", "property": "plasma frequency and Fermi velocity", "method": {"name": "r²SCAN", "program": "The DFT code and BoltzTraP2 26.3.1", "known_error": "In our tests on 28 metals, its plasma frequencies missed the measured ones by 13% in the median and were mostly too high, most of all in the magnets Fe and FeSn, at 1.7 and 2.6 times the measured."}, "notes": ["BoltzTraP2 interpolated the bands from 852 irreducible k-points. The sums over the Fermi surface are at 300 K, without spin–orbit coupling. The plasma frequency is Drude's, unscreened. All electrons are taken to have one mean free path λ, which isn't calculated. Correlations that make electrons heavier are left out."], "structure": {"cell": {"a": 12.045, "b": 4.913, "c": 7.945, "beta": 129.41}, "sites": [["Sr", "2a", 0, 0, 0], ["Sr", "2a", 0.116, 0, 0.6205], ["In", "2a", 0.3919, 0, 0.5962], ["In", "2a", 0.4043, 0, 0.2301], ["In", "2a", 0.7187, 0, 0.3981], ["Sn", "2a", 0.7163, 0, 0.0118]], "relaxed_in": "r²SCAN", "starting_structure": "a calculated one from the Alexandria database"}, "values": {"plasma_frequency_eV": 3.06, "rms_fermi_velocity_1e5_m_per_s": 5.34, "resistivity_times_mean_free_path_1e-16_ohm_m2": 29.9, "lowest_plasma_frequency_eV": 2.39, "highest_plasma_frequency_eV": 3.59, "resistivity_times_mean_free_path_along_best_axis_1e-16_ohm_m2": 23.4, "resistivity_times_mean_free_path_along_worst_axis_1e-16_ohm_m2": 40.5}, "ground_state": {"method": "r²SCAN", "program": "dft", "energy_above_hull_meV_per_atom": 51, "magnetic_order": "none"}, "notes_on_the_results": {"notes": ["The plasma frequency is 3.59 eV at 3° from the normal to the bc plane, 3.07 along b and 2.39 at 3° from c, with a root mean square of 3.06. On their own k-mesh, these sums have 0.38 states per eV and atom at the Fermi level.", "The resistivity times λ is 23.4 × 10⁻¹⁶ Ω m² at 3° from the normal to the bc plane, 30.2 along b and 40.5 at 3° from c, with a harmonic mean of 29.9."]}, "run_times": {"this_property": ["r²SCAN single point with band energies (6 atoms, 240 k-points, bands at 116 k-points): 27 s on 4 vCPUs (AMD EPYC).", "r²SCAN single point with band energies, 4 runs (6 atoms, 240 k-points): from 12 s (bands at 320 k-points) to 21 s (bands at 852 k-points) on 16 vCPUs (AMD EPYC), summing to 62 s.", "BoltzTraP2, band interpolation and Boltzmann transport, 3 runs (6 atoms, 4 bands): from 3 s (116 irreducible k-points) to 6 s (852 irreducible k-points) on 4 vCPUs (AMD EPYC), summing to 13 s.", "Together these used 19 vCPU-minutes."]}}